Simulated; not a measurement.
{"formula": "Mo2Cr4Zn3C3", "space_group": "C2/c", "property": "relaxed structure and formation energy", "method": {"name": "r²SCAN", "program": "dft", "known_error": "On magnetic metals in our tests, it missed measured formation enthalpies by 0.08 eV per atom and volumes by 2% on average. Its competing phases and elements may have used any of our builds. Put on one zero, their energies agreed within 0.13 meV per atom in nine of ten, but about one magnetic run in fifty ended in another state."}, "notes": ["A learned potential took the relaxation's first steps, and DFT finished it. No distortion of lower symmetry was looked for, except any that an order of spins or orbitals brings, so the crystal may be unstable against one.", "The hull is built from a list of measured and predicted phases of these elements, in the same method. Most of those were relaxed by a learned potential and then loosely by DFT, which in a few left the potential's cell as it was.", "In our tests the cohesive energies of 22 transition metals missed by 0.4 eV per atom on average, and a compound carries its elements' errors in proportion.", "The states at the Fermi level are averaged over about 0.1 eV.", "A label such as Cr1 counts that element's sites, in the structure's order.", "Our list of phases has no other structure of this formula, so none was compared.", "r²SCAN puts the magnetic metals Cr, Fe and Co too low in energy beside many of their compounds, so one that has been made can seem unstable, most of all where that element is among its competing phases. In our tests, the formation energies of CoSb, Co₂P, Zr₂Co, HfCo₂, FeGe, FeSi and Cr₃Si lay about 0.1 to 0.2 eV per atom above measured ones, but those of Pt's alloys with Cr or Fe (CrPt₃, FePt, FePt₃ and Fe₃Pt) lay about as far below.", "r²SCAN can give a metal moments that are too large, or that the real one lacks, and can choose the wrong order."], "structure": {"cell": {"a": 8.755, "b": 5.075, "c": 13.053, "beta": 102.94}, "sites": [["Mo", "8f", 0.0495, 0.0859, 0.9003], ["Cr", "8f", 0.1089, 0.4124, 0.0797], ["Cr", "8f", 0.2236, 0.4173, 0.4205], ["Zn", "4e", 0, 0.4871, 0.25], ["Zn", "8f", 0.2177, 0.1347, 0.2502], ["C", "4c", 0.25, 0.25, 0], ["C", "8f", 0.0833, 0.2468, 0.4995]], "relaxed_in": "r²SCAN", "before_relaxation": {"source": "a calculated one from the Open Quantum Materials Database", "space_group": "C2/c", "cell": {"a": 8.764, "b": 5.057, "c": 13.07, "beta": 103.15}, "sites": [["Mo", "8f", 0.0489, 0.0826, 0.9016], ["Cr", "8f", 0.1094, 0.4144, 0.0782], ["Cr", "8f", 0.225, 0.4171, 0.4219], ["Zn", "4e", 0, 0.4864, 0.25], ["Zn", "8f", 0.2141, 0.1291, 0.2502], ["C", "4c", 0.25, 0.25, 0], ["C", "8f", 0.0842, 0.2526, 0.4999]]}}, "values": {"formation_energy_eV_per_atom": -0.008, "energy_above_hull_meV_per_atom": 88, "cohesive_energy_eV_per_atom": 4.38, "band_gap_eV": 0.0, "states_at_fermi_level_per_eV_per_atom": 0.52, "unenhanced_sommerfeld_coefficient_mJ_per_K2_per_mol_of_atoms": 1.23, "density_g_per_cm3": 7.43, "volume_Å3_per_atom": 11.77, "magnetic_order": "antiferromagnetic", "kind_of_order_is_decided_in_this_method": true, "net_moment_μB_per_formula_unit": 0.0, "dimensions_of_bonding": 3, "is_polar": false, "nearest_neighbours_Å": {"Cr–C": 1.96, "Mo–C": 2.1, "Zn–Zn": 2.58}, "neighbours": {"Mo": "3 C (1 at 2.10 and 2 at 2.11 Å), 8 Cr at 2.82 to 2.96 Å, 3 Zn (1 at 2.89 and 2 at 2.92 Å) and 1 Mo at 3.05 Å", "Cr1 and Cr2": "3 C at 1.96 to 2.01 Å, 3 Zn at 2.63 to 2.65 Å, 5 Cr at 2.64 to 2.95 Å and 4 Mo at 2.82 to 2.96 Å", "Zn1 and Zn2": "4 Zn at 2.58 to 2.61 Å, 4 Cr at 2.63 to 2.65 Å and 2 Mo at 2.89 to 2.92 Å", "C1 and C2": "4 Cr at 1.96 to 2.01 Å and 2 Mo at 2.10 to 2.11 Å [CCr₄Mo₂ octahedron, angles 83 to 96°]"}, "lowest_mixture_of_other_formulas": [{"formula": "CrZn2", "space_group": "P6_3/mmc", "share_of_atoms": 0.375, "formation_energy_eV_per_atom": -0.114, "structure_is_by_analogy": true}, {"formula": "MoC", "space_group": "P-6m2", "share_of_atoms": 0.333, "formation_energy_eV_per_atom": -0.159, "structure_is_from": "the Materials Project"}, {"formula": "Cr3C2", "space_group": "Pnma", "share_of_atoms": 0.208, "formation_energy_eV_per_atom": -0.004, "structure_is_from": "the Materials Project"}, {"formula": "Cr", "share_of_atoms": 0.083}], "energy_above_that_mixture_meV_per_atom": 88}, "notes_on_the_results": {"notes": ["Through its 3 C, Mo shares edges with 1 Mo and 2 Cr, and corners with 1 Mo (Mo–C–Mo 180°) and 8 Cr. Through its 3 C, each Cr shares edges with 1 Mo and 2 Cr, and corners with 4 Mo and 5 Cr (Cr–C–Cr 95 to 180°). That count leaves out Zn.", "The formation energy is relative to bcc Mo, antiferromagnetic bcc Cr, hcp Zn and graphite."]}, "run_times": {"relaxation_and_ground_state": ["The learned potential PET-OMat, first guess at the structure, which DFT may not use (24 atoms): 9 s on 4 vCPUs (AMD EPYC).", "r²SCAN single point (24 atoms, 36 k-points, spin-polarised): 28 s on 4 vCPUs (Intel Xeon).", "r²SCAN single point, 59 runs: from 10 s (24 atoms, 120 k-points, light settings) to 10 min (24 atoms, 120 k-points, spin-polarised, light settings) on 16 vCPUs, summing to 96 min.", "r²SCAN single point (24 atoms, 120 k-points, spin-polarised, light settings): 2.7 min on 32 vCPUs (Intel Xeon).", "r²SCAN relaxation, 5 runs (spin-polarised): from 67 s (24 atoms, 160 k-points, 5 steps) to 2.3 min (24 atoms, 160 k-points, 7 steps) on 16 vCPUs (Intel Xeon), summing to 8.7 min.", "r²SCAN single point (24 atoms, 120 k-points, spin-polarised, light settings): 4.3 min on 16 vCPUs (Intel Xeon).", "r²SCAN single point (24 atoms, 120 k-points, spin-polarised, light settings): 12 min on 32 vCPUs (Intel Xeon).", "r²SCAN single point with band energies (48 atoms, 150 k-points, bands at 150 k-points, spin-polarised): 11 min on 16 vCPUs (Intel Xeon).", "Together these used 40 vCPU-hours."]}}